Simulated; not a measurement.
{"material": "amorphous SiO₂/largely crystalline HfO₂ with an oxide layer of 75% La and 25% Dy", "family": "dipole layers between amorphous silica and largely crystalline hafnia", "design": {"dopant": "La", "codopant": "Dy", "share": 25}, "added_cations_1e14_per_cm2": {"Dy": 1.81, "La": 5.44}, "method": "Learned potentials made this structure. NEP89 quenched the two films, and PET-MAD relaxed them, and then, with every mass set to 25 u, melted the middle of the stack at 5000 K, held it at 3200 K for 4.5 ps, cooled it to 1400 K in 9 ps and then to 100 K, and relaxed it. r²SCAN in our DFT code at 500 eV (PAW, Γ point, dipole correction) then relaxed it for up to 12 steps, towards 0.12 eV/Å. Atoms tagged 0 stayed where the potentials put them, and those tagged 2 moved as one body. The undoped stacks' and crystalline oxides' values were calculated beforehand in our DFT code, with the same PAW files. A threshold shift is the vacuum step of a blank, which is the same stack with a layer of HfO₂, less this stack's. The learned potential is poor for open 4f shells, so it melted Y in place of Dy, and only the DFT relaxation tells the two apart. There Dy is trivalent, with its 4f electrons held in the core, so their levels are left out of the gap.", "check_against_measurements": "This method missed its check: for six elements, differences between mean shifts were 0.32 V off, where 0.25 was allowed and predicting no change gives 0.44. That supports a large change's direction, and not its size. The other quantities are unchecked. Measured with Dy alone, in other stacks: about −0.25 V from a 1 nm cap, of which an unknown share reached the interface (Van Elshocht et al., Journal of Vacuum Science and Technology B 27, 209, 2009).", "limits": "There is no silicon channel, gate metal or fixed charge, and the layer was put at the interface by hand. The potentials have no explicit long-range electrostatics. PET-MAD's energies favour large dipoles more than r²SCAN's do, so it probably exaggerates differences between layers. The slab's free faces can set its gap. The melt's height is fixed by an assumed volume for each oxide, which the added thickness mostly repeats.", "note": "This is one small glass. Its step scatters from glass to glass by 0.6 to 1.2 V, depending on the layer, so only the mean of many is a prediction. A state's shares are as our DFT code divides it among the atoms, and another division would give other shares.", "caution": "Some of these results are doubtful; see the notes after them.", "zero_of_the_shifts": "The blank only adds HfO₂ to HfO₂, which should shift nothing, yet its vacuum step lies 0.26 ± 0.05 V from that of the stack with no layer, for an unknown cause. So the zero of these shifts is unsure by about that much, and those from the blank were mostly more negative than the measured ones.", "threshold_shift_of_all_cells_V": {"mean": -0.62, "standard_error": 0.06, "cells": 127, "mean_from_the_stack_with_no_layer": -0.359}, "r2SCAN": {"vacuum_step_hafnia_less_silica_eV": -0.706, "slab_gap_eV": 3.794, "highest_filled_state_shares": {"O": 0.95, "Si": 0.0, "Hf": 0.05, "La": 0.0, "Dy": 0.0}, "lowest_empty_state_shares": {"O": 0.24, "Si": 0.0, "Hf": 0.26, "La": 0.49, "Dy": 0.0}, "threshold_shift_V": -0.902, "largest_force_left_eV_per_angstrom": 0.321, "dopants": {"Dy": {"effective_coordination_number": 4.75, "oxygen_bond_angstrom": 2.228, "share_of_its_oxygens_on_Si": 0.3, "share_of_its_oxygens_on_Hf": 0.7}, "La": {"effective_coordination_number": 6.32, "oxygen_bond_angstrom": 2.479, "share_of_its_oxygens_on_Si": 0.35, "share_of_its_oxygens_on_Hf": 0.71}}, "Si_O_Si_bridges": 43, "oxygens_on_one_Si": 10, "O_O_bonds": 0}, "structure_from_the_learned_potentials": {"cell_angstrom": [10.5, 10.5, 29.0], "elements": "O O O Si O Si O Si O O O Si Si O Si O Si O O Si O O O Si Si O O O Si Si O Si O Si O Si O Si O Si O O Si O Si O O O O Si O O O O O O O O O O Si O Si O Si O O O O O Si O Hf Hf O Hf O O O O O O Hf O Hf Hf O Hf O Hf O O O O O Hf Hf Hf O O Hf O Hf O O O O Hf Hf O O O Hf O O O Hf O O Hf O O O Hf O O O O O O Hf O Hf O O O Hf O O Hf O O Hf O O La O O O O O O O La O Dy La O La O Dy O La La", "tags": "11101001101000111110100100000011100101010110010010110101001111001000111022211212212212111122111211121212112121212212112221222121211121221212122111111111111111111111", "positions_angstrom": [[2.648, 5.718, 9.72], [6.388, 1.909, 12.326], [4.782, 0.256, 9.633], [3.048, 6.274, 8.265], [6.039, 6.198, 9.899], [3.704, 4.766, 5.8], [3.866, 1.414, 7.31], [5.094, 2.859, 12.098], [0.171, 9.05, 12.204], [5.513, 8.206, 5.185], [7.536, 5.534, 12.141], [8.765, 9.824, 6.118], [5.03, 0.634, 8.127], [2.208, 0.648, 5.362], [3.701, 0.466, 10.77], [4.472, 8.292, 13.908], [5.704, 7.349, 8.802], [8.687, 7.976, 10.869], [8.83, 1.82, 9.528], [8.962, 6.721, 6.309], [3.046, 7.296, 11.875], [8.94, 5.704, 7.589], [10.147, 10.12, 5.274], [5.28, 9.033, 12.767], [7.987, 1.631, 8.105], [7.657, 6.452, 5.339], [0.04, 3.918, 8.746], [5.44, 9.821, 7.236], [5.764, 9.775, 5.629], [8.961, 4.293, 8.386], [3.848, 1.966, 11.408], [7.278, 8.773, 10.779], [0.77, 1.404, 8.89], [3.611, 1.467, 5.71], [2.461, 5.691, 5.197], [8.093, 5.445, 13.717], [8.666, 0.412, 7.308], [7.269, 0.642, 12.702], [1.766, 6.825, 7.444], [1.102, 10.339, 8.94], [6.324, 6.992, 7.383], [8.014, 4.493, 9.725], [2.086, 6.237, 11.146], [6.371, 1.542, 8.178], [6.106, 6.777, 5.777], [7.552, 10.286, 11.307], [8.414, 3.063, 7.456], [5.112, 5.533, 5.374], [2.332, 10.393, 10.101], [1.471, 6.856, 5.835], [6.538, 8.646, 9.36], [0.075, 9.278, 9.597], [4.819, 0.511, 5.034], [4.65, 3.478, 13.523], [8.879, 8.308, 6.714], [5.648, 3.999, 11.081], [3.632, 4.993, 7.421], [3.628, 3.132, 5.388], [4.157, 9.96, 11.979], [5.965, 7.524, 15.919], [10.299, 8.282, 10.831], [6.216, 8.114, 11.844], [1.202, 9.896, 5.78], [1.726, 8.403, 5.3], [6.856, 5.052, 10.724], [1.096, 9.805, 7.384], [4.09, 7.516, 8.464], [7.354, 10.024, 5.301], [8.594, 0.794, 13.571], [0.213, 2.732, 11.226], [10.36, 2.494, 9.682], [10.402, 6.494, 5.567], [3.999, 9.381, 23.532], [9.256, 9.376, 23.545], [5.146, 0.628, 23.966], [2.574, 9.314, 19.493], [9.911, 6.88, 16.755], [0.22, 2.376, 22.148], [1.926, 6.902, 14.474], [5.471, 5.88, 22.148], [5.142, 4.13, 23.962], [8.681, 8.307, 18.638], [3.995, 5.877, 23.532], [8.002, 2.376, 21.962], [4.924, 6.928, 17.596], [1.337, 0.628, 22.43], [3.817, 7.672, 19.376], [7.79, 7.618, 16.66], [4.199, 2.681, 19.009], [7.598, 5.861, 19.821], [0.222, 9.377, 22.149], [7.997, 5.879, 21.961], [1.661, 0.554, 20.235], [6.724, 4.181, 20.26], [1.759, 4.177, 20.296], [1.332, 7.626, 22.426], [5.845, 3.262, 15.482], [2.487, 2.355, 19.81], [1.32, 7.565, 20.278], [2.706, 0.632, 23.905], [8.095, 1.123, 16.428], [10.399, 7.622, 23.96], [10.377, 7.291, 18.795], [5.141, 7.628, 23.963], [6.302, 0.526, 20.363], [1.476, 6.056, 18.036], [7.96, 0.628, 23.923], [2.674, 5.977, 19.79], [3.996, 2.377, 23.534], [1.616, 2.753, 17.994], [2.745, 5.874, 21.943], [9.471, 5.562, 19.251], [1.333, 4.126, 22.427], [2.75, 9.388, 21.945], [3.342, 10.437, 18.096], [5.477, 9.38, 22.153], [1.438, 7.497, 16.264], [6.317, 10.034, 13.52], [2.702, 4.129, 23.901], [9.254, 2.373, 23.544], [0.217, 5.875, 22.144], [6.004, 8.807, 18.04], [7.956, 7.628, 23.918], [6.587, 4.128, 22.444], [10.399, 4.124, 23.962], [3.392, 7.81, 16.621], [2.749, 2.375, 21.944], [1.141, 8.875, 18.038], [2.703, 7.63, 23.895], [6.426, 1.326, 15.316], [7.158, 9.447, 19.513], [6.921, 6.177, 17.932], [9.251, 5.874, 23.543], [7.758, 0.605, 18.291], [7.956, 4.127, 23.918], [8.006, 9.385, 21.962], [3.238, 3.848, 17.086], [10.403, 0.625, 23.965], [6.727, 7.597, 20.364], [6.591, 0.629, 22.447], [4.175, 2.372, 16.307], [5.476, 2.378, 22.154], [6.586, 7.629, 22.444], [7.176, 2.987, 17.093], [7.037, 4.551, 14.534], [3.894, 5.888, 13.885], [0.624, 9.118, 15.294], [1.721, 4.145, 15.693], [9.555, 4.727, 13.789], [0.598, 6.878, 10.814], [4.612, 4.993, 16.034], [8.215, 6.918, 14.488], [4.014, 5.253, 18.506], [2.208, 9.045, 13.37], [9.927, 1.908, 16.275], [0.687, 3.647, 13.072], [1.514, 0.549, 16.652], [8.12, 9.536, 16.032], [9.14, 9.03, 13.96], [2.047, 4.997, 12.214], [6.354, 2.338, 19.176], [2.959, 0.048, 15.02], [4.927, 9.942, 16.003], [10.328, 4.148, 16.979]]}, "structure_after_r2SCAN": {"cell_angstrom": [10.5, 10.5, 29.0], "elements": "O O O Si O Si O Si O O O Si Si O Si O Si O O Si O O O Si Si O O O Si Si O Si O Si O Si O Si O Si O O Si O Si O O O O Si O O O O O O O O O O Si O Si O Si O O O O O Si O Hf Hf O Hf O O O O O O Hf O Hf Hf O Hf O Hf O O O O O Hf Hf Hf O O Hf O Hf O O O O Hf Hf O O O Hf O O O Hf O O Hf O O O Hf O O O O O O Hf O Hf O O O Hf O O Hf O O Hf O O La O O O O O O O La O Dy La O La O Dy O La La", "tags": "11101001101000111110100100000011100101010110010010110101001111001000111022211212212212111122111211121212112121212212112221222121211121221212122111111111111111111111", "positions_angstrom": [[2.58, 5.727, 9.676], [6.137, 1.773, 12.137], [4.67, 0.222, 9.609], [3.048, 6.274, 8.265], [5.951, 6.115, 9.846], [3.704, 4.766, 5.8], [3.866, 1.414, 7.31], [4.861, 2.768, 11.916], [-0.185, 9.079, 12.102], [5.513, 8.206, 5.185], [7.194, 5.188, 12.109], [8.765, 9.824, 6.118], [5.03, 0.634, 8.127], [2.208, 0.648, 5.362], [3.496, 0.382, 10.676], [4.045, 8.301, 13.894], [5.673, 7.307, 8.788], [8.466, 7.809, 10.874], [8.773, 1.822, 9.547], [8.962, 6.721, 6.309], [2.877, 7.248, 11.855], [8.94, 5.704, 7.589], [10.147, 10.12, 5.274], [4.879, 8.909, 12.688], [7.987, 1.631, 8.105], [7.657, 6.452, 5.339], [0.04, 3.918, 8.746], [5.44, 9.821, 7.236], [5.764, 9.775, 5.629], [8.961, 4.293, 8.386], [3.593, 1.887, 11.292], [7.068, 8.66, 10.819], [0.673, 1.372, 8.939], [3.611, 1.467, 5.71], [2.461, 5.691, 5.197], [7.689, 5.128, 13.668], [8.666, 0.412, 7.308], [6.894, 0.525, 12.747], [1.766, 6.825, 7.444], [0.929, 10.29, 8.924], [6.324, 6.992, 7.383], [7.953, 4.461, 9.681], [1.952, 6.18, 11.081], [6.371, 1.542, 8.178], [6.106, 6.777, 5.777], [7.455, 10.111, 11.447], [8.414, 3.063, 7.456], [5.112, 5.533, 5.374], [2.172, 10.228, 10.016], [1.471, 6.856, 5.835], [6.445, 8.625, 9.353], [-0.159, 9.216, 9.497], [4.819, 0.511, 5.034], [4.454, 3.44, 13.328], [8.879, 8.308, 6.714], [5.444, 3.798, 10.791], [3.632, 4.993, 7.421], [3.628, 3.132, 5.388], [3.813, 9.869, 11.907], [5.168, 6.701, 15.503], [10.069, 8.234, 10.748], [5.893, 8.004, 11.783], [1.202, 9.896, 5.78], [1.726, 8.403, 5.3], [6.672, 4.864, 10.594], [1.096, 9.805, 7.384], [4.09, 7.516, 8.464], [7.354, 10.024, 5.301], [8.09, 0.604, 13.822], [0.106, 2.738, 11.291], [10.31, 2.498, 9.746], [10.402, 6.494, 5.567], [2.886, 8.789, 23.172], [8.143, 8.784, 23.185], [4.033, 0.036, 23.606], [1.599, 8.724, 19.271], [8.996, 6.377, 16.431], [-0.893, 1.784, 21.788], [1.195, 6.243, 14.14], [4.358, 5.288, 21.788], [4.029, 3.539, 23.602], [7.758, 7.894, 18.329], [2.882, 5.285, 23.172], [6.889, 1.784, 21.602], [4.048, 6.318, 17.277], [0.224, 0.036, 22.07], [2.803, 7.086, 19.046], [6.928, 7.114, 16.263], [3.118, 2.226, 18.943], [6.624, 5.242, 19.486], [-0.89, 8.786, 21.789], [6.884, 5.288, 21.601], [0.53, -0.039, 19.87], [5.688, 3.591, 19.876], [0.628, 3.615, 19.935], [0.219, 7.035, 22.066], [5.353, 3.059, 15.395], [1.371, 1.785, 19.512], [0.297, 6.974, 19.939], [1.593, 0.041, 23.545], [7.283, 0.638, 16.028], [9.286, 7.03, 23.6], [9.393, 6.769, 18.414], [4.028, 7.036, 23.603], [5.337, -0.029, 19.985], [0.53, 5.484, 17.664], [6.847, 0.036, 23.563], [1.641, 5.391, 19.453], [2.883, 1.785, 23.174], [0.773, 2.213, 17.615], [1.632, 5.282, 21.583], [8.505, 5.038, 18.886], [0.22, 3.534, 22.067], [1.638, 8.797, 21.585], [2.451, 9.937, 17.964], [4.364, 8.789, 21.793], [0.634, 6.844, 15.905], [5.947, 9.866, 13.405], [1.589, 3.537, 23.541], [8.141, 1.782, 23.184], [-0.896, 5.283, 21.784], [5.028, 8.167, 17.614], [6.844, 7.037, 23.558], [5.474, 3.537, 22.084], [9.286, 3.533, 23.602], [2.585, 7.202, 16.175], [1.636, 1.784, 21.584], [0.28, 8.273, 17.726], [1.59, 7.038, 23.535], [5.723, 1.181, 14.915], [6.119, 8.848, 19.138], [6.031, 5.65, 17.612], [8.138, 5.282, 23.183], [6.285, -0.01, 17.655], [6.843, 3.535, 23.558], [6.893, 8.794, 21.602], [2.504, 3.203, 16.903], [9.29, 0.033, 23.605], [5.682, 7.005, 19.977], [5.478, 0.037, 22.087], [3.954, 1.904, 16.573], [4.363, 1.786, 21.794], [5.473, 7.037, 22.084], [6.702, 2.584, 16.888], [6.769, 4.238, 14.641], [3.603, 5.82, 13.877], [-0.017, 8.554, 14.994], [1.104, 3.458, 15.347], [9.171, 4.528, 13.862], [0.464, 6.877, 10.794], [3.845, 4.465, 15.87], [7.563, 6.657, 14.245], [3.053, 4.697, 18.221], [1.743, 8.816, 13.313], [9.111, 1.316, 16.306], [0.562, 3.827, 13.161], [0.492, -0.073, 16.54], [7.411, 9.027, 15.729], [8.546, 8.687, 13.674], [1.998, 4.874, 12.019], [5.248, 1.776, 18.71], [2.155, -0.14, 14.992], [4.102, 9.871, 16.08], [9.408, 3.597, 16.623]]}, "notes_on_the_results": {"known_limit": "Where our DFT code holds a lanthanide's 4f shell in the core, it uses pslibrary's PAW files with an added f projector. That projector was set by agreement with VASP, so a repeat in VASP isn't wholly independent. "}, "run_times": ["melt and quench of 2 cells with the learned potential PET-MAD, 64 runs (164 atoms): 2,838 to 6,521 s each on 4 vCPUs (AMD EPYC, Intel Xeon).", "r²SCAN relaxation in our DFT code, 127 runs (164 atoms): 148 to 838 s each on 16 vCPUs (AMD EPYC, Intel Xeon).", "HSE06 single point in our DFT code, 4 runs (164 atoms): 502 to 893 s each on 16 vCPUs (AMD EPYC, Intel Xeon)."]}